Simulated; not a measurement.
{"material": "amorphous Al₀.₅Si₀.₅O₁.₂₇N₀.₃₂ on InAlAs₂", "family": "amorphous insulators on silicon, germanium and other cubic channels", "design": {"channel": "InAlAs2", "host": "Al", "guest": "Si", "share": 0.5, "nitrogen": 0.2}, "what": "one periodic stack of amorphous Al₀.₅Si₀.₅O₁.₂₇N₀.₃₂ and InAlAs₂(001), with two interfaces", "formula": "Al57In24As40N23O93Si33", "method": "A stack is periodic, with two abrupt interfaces on InAlAs₂(001), and has no native oxide, interlayer, hydrogen or fixed charge. Both of the channel's faces end in Al and In. The insulator has just enough extra anions to take the electrons of the faces' cut bonds. The channel is an unstrained, ordered cell of eight atoms, and not a random alloy. The insulator was melted and quenched between the faces by the learned potential PET-MAD, with every mass set to 25 u, under restraints that keep the channel whole, its back bonds free of anions, the anions apart and the film unpolarised. Then r²SCAN relaxed it for up to about eight steps at one k-point, with the channel's inner planes held, and lined up the two sides by the potentials at their atoms. The insulator's edges are medians over 6 cells of the glass alone, which PET-MAD quenched and r²SCAN relaxed. They are from PBE0 with 1/ε∞ of exact exchange, in one snapshot of PET-MAD's zero-point and 300 K vibrations. The channel's edges are HSE06's at r²SCAN's lattice, with the valence edge raised as spin–orbit coupling raises r²SCAN's. The code is our DFT code, but for the channel's lattice and spin–orbit shift and the glass's ε∞, which are VASP's.", "check_against_measurements": {"summary": "This method failed its check, against internal photoemission from one group on 12 channels and photoemission from seven groups on silicon. Between channels, a change in the insulator's conduction edge over the channel's valence edge was 0.68 eV off (root mean square), where 0.5 was allowed and predicting no change gives 0.70. A change of insulator was 0.69 eV off for electrons, against 0.64, and 0.87 for holes, against 0.92. Without silica, both were about twice as far off as predicting no change. Against internal photoemission, the conduction edges of insulators other than silica lay 0.5 eV too low on silicon, on average, and 0.5 eV too high on germanium. Barriers for holes were 0.7 eV too high on average, and Al₂O₃'s and HfO₂'s on silicon 0.9 to 2.3 eV too high. Nine of the alloy channels weren't compared, SiGe among them. The channel's gap, which the barrier for electrons subtracts, is unchecked, as are the density, the permittivity and the bonds.", "properties": {}}, "caveats": ["The potential feels no long-range field, and it sets where the ions near the interface end up, and so the interface's dipole. Melting eight pairs again in r²SCAN moved their mean barriers by up to 0.7 eV, and the standard errors leave that out.", "A stack has a gap if r²SCAN gives it over 0.3 eV at its one k-point. The others are averaged in, and the mean is unsound if they are the majority.", "By our own rule, a cell is partly crystallised if its cations' strongest Bragg peak is over half a perfect crystal's. Glassy ones have 0.15 to 0.4 of it, and some lie between.", "The hybrid's gaps of these glasses can miss those of real films by about 2 eV either way. Silica's is 9.9 eV against a measured 8.9 (Afanas'ev and Stesmans, 2000)."], "against_photoemission": "This very pair wasn't compared. In the check's Al₂O₃ on InAlAs₂, the insulator's conduction edge over the channel's valence edge is 0.50 eV below one group's measured value, and the barrier for holes is 1.56 eV above what follows from that group's gap of the insulator. Nitrogen moves the valence edge, and this design may miss by another amount.", "this_stack": {"electron_barrier_ev": 2.05, "hole_barrier_ev": 3.483, "r2scan_gap_at_one_k_point_ev": 1.258}, "mean_of_all_stacks": {"electron_barrier_ev": 2.315, "hole_barrier_ev": 3.218, "percent_with_a_gap": 100.0}, "partly_crystallised": false, "strongest_bragg_peak_of_the_cations": 0.155, "mean_atom_of_the_channel_faces": {"bonds_to_insulator_anions": 2.062, "bonds_to_insulator_cations": 0.188, "bonds_along_the_face": 0.0, "share_with_under_four_bonds": 0.062}, "largest_force_left_ev_angstrom": 0.119, "quench_ps": 13.8, "structure_from_learned_potential": {"lattice_angstrom": [[11.771, 0.0, 0.0], [0.0, 11.771, 0.0], [0.0, 0.0, 33.71]], "sites_fractional": [["Al", 0.0176, 0.9797, 0.4196], ["In", 0.2399, 0.3018, 0.4423], ["Al", 0.0148, 0.5424, 0.4392], ["In", 0.271, 0.7302, 0.4384], ["Al", 0.4828, 0.9923, 0.4383], ["In", 0.7651, 0.2391, 0.4456], ["Al", 0.549, 0.538, 0.4401], ["In", 0.7455, 0.7863, 0.4323], ["As", 0.1018, 0.3943, 0.3923], ["As", 0.3779, 0.1455, 0.4008], ["As", 0.1413, 0.8488, 0.3867], ["As", 0.4031, 0.6133, 0.3905], ["As", 0.6273, 0.3716, 0.4007], ["As", 0.8943, 0.1296, 0.3917], ["As", 0.6074, 0.8963, 0.3864], ["As", 0.8802, 0.6401, 0.3955], ["Al", 0.0035, 0.2552, 0.3486], ["In", 0.258, 0.0086, 0.351], ["Al", 0.0013, 0.7474, 0.3482], ["In", 0.2537, 0.5028, 0.3487], ["Al", 0.5022, 0.2533, 0.3529], ["In", 0.7568, 0.0089, 0.3474], ["Al", 0.5026, 0.7522, 0.3484], ["In", 0.7534, 0.5001, 0.3515], ["As", 0.1142, 0.125, 0.3055], ["As", 0.3858, 0.375, 0.3055], ["As", 0.1142, 0.625, 0.3055], ["As", 0.3858, 0.875, 0.3055], ["As", 0.6142, 0.125, 0.3055], ["As", 0.8858, 0.375, 0.3055], ["As", 0.6142, 0.625, 0.3055], ["As", 0.8858, 0.875, 0.3055], ["Al", 0.0, 0.0, 0.2619], ["In", 0.25, 0.25, 0.2619], ["Al", 0.0, 0.5, 0.2619], ["In", 0.25, 0.75, 0.2619], ["Al", 0.5, 0.0, 0.2619], ["In", 0.75, 0.25, 0.2619], ["Al", 0.5, 0.5, 0.2619], ["In", 0.75, 0.75, 0.2619], ["As", 0.1142, 0.375, 0.2182], ["As", 0.3858, 0.125, 0.2182], ["As", 0.1142, 0.875, 0.2182], ["As", 0.3858, 0.625, 0.2182], ["As", 0.6142, 0.375, 0.2182], ["As", 0.8858, 0.125, 0.2182], ["As", 0.6142, 0.875, 0.2182], ["As", 0.8858, 0.625, 0.2182], ["Al", 0.0, 0.25, 0.1746], ["In", 0.25, 0.0, 0.1746], ["Al", 0.0, 0.75, 0.1746], ["In", 0.25, 0.5, 0.1746], ["Al", 0.5, 0.25, 0.1746], ["In", 0.75, 0.0, 0.1746], ["Al", 0.5, 0.75, 0.1746], ["In", 0.75, 0.5, 0.1746], ["As", 0.1142, 0.125, 0.1309], ["As", 0.3858, 0.375, 0.1309], ["As", 0.1142, 0.625, 0.1309], ["As", 0.3858, 0.875, 0.1309], ["As", 0.6142, 0.125, 0.1309], ["As", 0.8858, 0.375, 0.1309], ["As", 0.6142, 0.625, 0.1309], ["As", 0.8858, 0.875, 0.1309], ["Al", 0.9969, 0.0087, 0.0878], ["In", 0.2533, 0.2499, 0.085], ["Al", 0.9955, 0.5026, 0.0875], ["In", 0.2482, 0.7528, 0.0896], ["Al", 0.5063, 0.9935, 0.0885], ["In", 0.7527, 0.2529, 0.0834], ["Al", 0.5003, 0.4959, 0.0858], ["In", 0.7479, 0.748, 0.0869], ["As", 0.1159, 0.3886, 0.0431], ["As", 0.3918, 0.1112, 0.0465], ["As", 0.1134, 0.8827, 0.0486], ["As", 0.3822, 0.6293, 0.047], ["As", 0.6107, 0.3712, 0.0377], ["As", 0.9054, 0.1375, 0.0386], ["As", 0.6127, 0.8701, 0.0415], ["As", 0.8813, 0.6231, 0.0433], ["Al", 0.0537, 0.2523, 0.9921], ["In", 0.2687, 0.9702, 0.0031], ["Al", 0.9952, 0.7657, 0.0056], ["In", 0.2175, 0.5494, 0.0024], ["Al", 0.5166, 0.207, 0.9974], ["In", 0.7765, 0.9831, 0.0066], ["Al", 0.4648, 0.7661, 0.9994], ["In", 0.7373, 0.5144, 0.9955], ["O", 0.0649, 0.2269, 0.7293], ["O", 0.0863, 0.8223, 0.5016], ["Al", 0.0282, 0.9811, 0.6595], ["O", 0.4081, 0.2413, 0.9653], ["Al", 0.8022, 0.6452, 0.9209], ["Si", 0.4127, 0.966, 0.7605], ["O", 0.6477, 0.0157, 0.7171], ["O", 0.4793, 0.1262, 0.694], ["Al", 0.8016, 0.9966, 0.7238], ["O", 0.0173, 0.1963, 0.87], ["Si", 0.1969, 0.9255, 0.7239], ["O", 0.8567, 0.0966, 0.5695], ["O", 0.754, 0.5287, 0.7997], ["Si", 0.4958, 0.7693, 0.643], ["O", 0.5092, 0.8698, 0.7469], ["N", 0.601, 0.7712, 0.6798], ["O", 0.4238, 0.4113, 0.6127], ["Al", 0.4423, 0.2077, 0.8065], ["Al", 0.1643, 0.9509, 0.8065], ["Al", 0.2175, 0.5199, 0.9032], ["Si", 0.1243, 0.5235, 0.5041], ["Si", 0.3128, 0.4512, 0.7161], ["N", 0.4141, 0.5591, 0.5536], ["O", 0.0893, 0.6779, 0.9788], ["O", 0.4801, 0.6777, 0.9584], ["Al", 0.6629, 0.5159, 0.8384], ["Al", 0.1403, 0.5318, 0.5848], ["O", 0.3456, 0.5839, 0.7143], ["Al", 0.2861, 0.9265, 0.6452], ["O", 0.5337, 0.7624, 0.5393], ["O", 0.9874, 0.3139, 0.9522], ["O", 0.1651, 0.2187, 0.4936], ["O", 0.2943, 0.5403, 0.9479], ["O", 0.5309, 0.9805, 0.922], ["Si", 0.4996, 0.3082, 0.5927], ["Si", 0.8551, 0.3631, 0.6096], ["Si", 0.6414, 0.051, 0.9344], ["Al", 0.0588, 0.6707, 0.9264], ["Si", 0.1255, 0.7657, 0.5433], ["O", 0.0008, 0.045, 0.5002], ["O", 0.5637, 0.0636, 0.4743], ["Al", 0.2339, 0.3835, 0.811], ["Al", 0.7135, 0.6598, 0.6703], ["Al", 0.2717, 0.6991, 0.6943], ["O", 0.0219, 0.0575, 0.6176], ["N", 0.4192, 0.358, 0.709], ["Al", 0.3445, 0.6974, 0.9306], ["O", 0.599, 0.4766, 0.7362], ["O", 0.303, 0.2508, 0.8203], ["Si", 0.8266, 0.1571, 0.806], ["Si", 0.1003, 0.5235, 0.6695], ["O", 0.8265, 0.8732, 0.6048], ["Si", 0.8919, 0.8045, 0.5698], ["Al", 0.4351, 0.2488, 0.6697], ["O", 0.6894, 0.372, 0.8693], ["O", 0.8341, 0.4228, 0.6521], ["Al", 0.8702, 0.414, 0.5143], ["O", 0.812, 0.3746, 0.7294], ["N", 0.2927, 0.0126, 0.6016], ["O", 0.6072, 0.6685, 0.4545], ["O", 0.424, 0.8649, 0.4546], ["O", 0.3044, 0.0503, 0.9415], ["O", 0.6923, 0.0637, 0.627], ["Si", 0.5559, 0.1173, 0.7314], ["O", 0.7539, 0.2705, 0.6039], ["Al", 0.571, 0.6047, 0.9268], ["Si", 0.1341, 0.0811, 0.4897], ["N", 0.7927, 0.5866, 0.7075], ["O", 0.3274, 0.9166, 0.7943], ["O", 0.6493, 0.9809, 0.5488], ["Si", 0.7714, 0.2431, 0.7242], ["N", 0.4889, 0.6481, 0.6155], ["O", 0.067, 0.5078, 0.9215], ["Al", 0.0083, 0.0978, 0.7396], ["N", 0.559, 0.2615, 0.6359], ["N", 0.646, 0.5652, 0.5535], ["O", 0.4147, 0.2066, 0.578], ["O", 0.9162, 0.8749, 0.9831], ["Si", 0.662, 0.9966, 0.4983], ["Al", 0.3739, 0.5343, 0.5038], ["O", 0.1301, 0.422, 0.5476], ["O", 0.389, 0.6678, 0.4818], ["O", 0.2545, 0.4527, 0.4883], ["O", 0.0515, 0.5084, 0.6254], ["O", 0.2599, 0.561, 0.6151], ["Al", 0.1049, 0.3646, 0.7258], ["N", 0.991, 0.4789, 0.4878], ["N", 0.4813, 0.0872, 0.7732], ["O", 0.6977, 0.1725, 0.8198], ["O", 0.2426, 0.8266, 0.559], ["O", 0.1437, 0.6501, 0.6781], ["O", 0.9142, 0.8948, 0.445], ["N", 0.3382, 0.6688, 0.8229], ["O", 0.5167, 0.8748, 0.6134], ["Si", 0.9906, 0.3088, 0.844], ["Al", 0.732, 0.5183, 0.751], ["O", 0.1172, 0.0185, 0.8469], ["Si", 0.3044, 0.1598, 0.6036], ["Si", 0.2908, 0.188, 0.9483], ["Si", 0.7087, 0.4537, 0.9088], ["O", 0.9354, 0.0115, 0.6988], ["Al", 0.5133, 0.7661, 0.4817], ["O", 0.7556, 0.8548, 0.7318], ["Al", 0.1399, 0.2777, 0.5424], ["Si", 0.997, 0.0608, 0.8638], ["O", 0.6531, 0.8654, 0.4826], ["O", 0.198, 0.2167, 0.5827], ["O", 0.725, 0.4274, 0.4971], ["O", 0.9611, 0.2739, 0.6169], ["Al", 0.2555, 0.7581, 0.8609], ["Si", 0.6142, 0.4497, 0.524], ["O", 0.7637, 0.2019, 0.6791], ["Si", 0.5265, 0.3667, 0.742], ["O", 0.6777, 0.1472, 0.9032], ["O", 0.3501, 0.8342, 0.892], ["Si", 0.3876, 0.5409, 0.6022], ["O", 0.4874, 0.232, 0.857], ["N", 0.3536, 0.8408, 0.9719], ["N", 0.8368, 0.1339, 0.753], ["O", 0.1376, 0.6109, 0.4589], ["O", 0.4905, 0.3306, 0.7849], ["Al", 0.3527, 0.2999, 0.8698], ["O", 0.2047, 0.4263, 0.6851], ["O", 0.4173, 0.9577, 0.5376], ["N", 0.8506, 0.4516, 0.57], ["N", 0.0086, 0.4695, 0.7044], ["O", 0.2674, 0.256, 0.9075], ["Al", 0.5266, 0.8988, 0.563], ["N", 0.1099, 0.9877, 0.7571], ["N", 0.1588, 0.9226, 0.6755], ["O", 0.8691, 0.2695, 0.4953], ["O", 0.6961, 0.6572, 0.9585], ["O", 0.6291, 0.2429, 0.7362], ["Si", 0.7746, 0.5754, 0.5786], ["Al", 0.8884, 0.8885, 0.9308], ["Si", 0.9582, 0.4173, 0.9235], ["O", 0.7737, 0.0743, 0.4914], ["O", 0.4413, 0.614, 0.8928], ["O", 0.6009, 0.4532, 0.9388], ["O", 0.8633, 0.8771, 0.5302], ["Al", 0.7568, 0.996, 0.5881], ["O", 0.1673, 0.8069, 0.8197], ["Al", 0.2814, 0.7615, 0.7876], ["Si", 0.6852, 0.1971, 0.6368], ["Si", 0.4068, 0.5659, 0.8481], ["O", 0.2372, 0.7876, 0.7369], ["N", 0.196, 0.6763, 0.9002], ["Si", 0.8698, 0.4712, 0.6948], ["O", 0.0916, 0.3675, 0.8198], ["N", 0.9214, 0.7385, 0.9166], ["O", 0.8949, 0.2757, 0.811], ["O", 0.9001, 0.0559, 0.8266], ["O", 0.327, 0.9795, 0.722], ["O", 0.6216, 0.1151, 0.978], ["O", 0.7433, 0.6195, 0.623], ["Si", 0.5278, 0.6418, 0.5646], ["O", 0.5118, 0.4716, 0.4879], ["N", 0.8313, 0.4787, 0.9365], ["Si", 0.2909, 0.9556, 0.5545], ["O", 0.5681, 0.3471, 0.5526], ["O", 0.0291, 0.8015, 0.5774], ["O", 0.2139, 0.0239, 0.5224], ["Si", 0.9697, 0.158, 0.5919], ["O", 0.136, 0.0484, 0.4438], ["O", 0.8499, 0.6778, 0.5603], ["O", 0.3607, 0.7964, 0.6617], ["O", 0.9545, 0.9914, 0.9013], ["Si", 0.6225, 0.8635, 0.7186], ["Al", 0.6386, 0.2282, 0.8639], ["Al", 0.8906, 0.1378, 0.5183], ["N", 0.3041, 0.4528, 0.8581], ["O", 0.1817, 0.1916, 0.9784], ["Al", 0.9617, 0.8961, 0.4937], ["O", 0.7512, 0.9638, 0.9426], ["O", 0.3107, 0.1999, 0.6488], ["N", 0.6923, 0.587, 0.8856], ["N", 0.1404, 0.6249, 0.5407], ["O", 0.2311, 0.4145, 0.7569], ["Al", 0.3927, 0.9326, 0.9281], ["O", 0.5198, 0.517, 0.828], ["O", 0.9374, 0.3935, 0.8765], ["O", 0.01, 0.2041, 0.5484]]}, "structure_after_r2scan": {"lattice_angstrom": [[11.771, 0.0, 0.0], [0.0, 11.771, 0.0], [0.0, 0.0, 33.71]], "sites_fractional": [["Al", 0.0068, 0.9712, 0.4246], ["In", 0.2397, 0.2995, 0.4424], ["Al", 0.0062, 0.5299, 0.4409], ["In", 0.2584, 0.7227, 0.4379], ["Al", 0.4968, 0.9963, 0.4401], ["In", 0.7541, 0.2451, 0.4383], ["Al", 0.5423, 0.5401, 0.4401], ["In", 0.7444, 0.7814, 0.434], ["As", 0.0982, 0.3887, 0.3931], ["As", 0.3811, 0.1447, 0.4025], ["As", 0.1338, 0.8498, 0.3885], ["As", 0.3971, 0.6143, 0.3907], ["As", 0.6186, 0.378, 0.3986], ["As", 0.8897, 0.1239, 0.3926], ["As", 0.6083, 0.8919, 0.3875], ["As", 0.878, 0.6366, 0.3968], ["Al", 0.0, 0.2505, 0.3489], ["In", 0.2563, 0.0069, 0.3523], ["Al", 0.9985, 0.7448, 0.3485], ["In", 0.2495, 0.4989, 0.3489], ["Al", 0.4995, 0.2523, 0.3519], ["In", 0.7539, 0.0055, 0.3471], ["Al", 0.501, 0.7514, 0.3485], ["In", 0.7527, 0.5017, 0.3506], ["As", 0.1142, 0.125, 0.3055], ["As", 0.3858, 0.375, 0.3055], ["As", 0.1142, 0.625, 0.3055], ["As", 0.3858, 0.875, 0.3055], ["As", 0.6142, 0.125, 0.3055], ["As", 0.8858, 0.375, 0.3055], ["As", 0.6142, 0.625, 0.3055], ["As", 0.8858, 0.875, 0.3055], ["Al", 0.0, 0.0, 0.2619], ["In", 0.25, 0.25, 0.2619], ["Al", 0.0, 0.5, 0.2619], ["In", 0.25, 0.75, 0.2619], ["Al", 0.5, 0.0, 0.2619], ["In", 0.75, 0.25, 0.2619], ["Al", 0.5, 0.5, 0.2619], ["In", 0.75, 0.75, 0.2619], ["As", 0.1142, 0.375, 0.2182], ["As", 0.3858, 0.125, 0.2182], ["As", 0.1142, 0.875, 0.2182], ["As", 0.3858, 0.625, 0.2182], ["As", 0.6142, 0.375, 0.2182], ["As", 0.8858, 0.125, 0.2182], ["As", 0.6142, 0.875, 0.2182], ["As", 0.8858, 0.625, 0.2182], ["Al", 0.0, 0.25, 0.1746], ["In", 0.25, 0.0, 0.1746], ["Al", 0.0, 0.75, 0.1746], ["In", 0.25, 0.5, 0.1746], ["Al", 0.5, 0.25, 0.1746], ["In", 0.75, 0.0, 0.1746], ["Al", 0.5, 0.75, 0.1746], ["In", 0.75, 0.5, 0.1746], ["As", 0.1142, 0.125, 0.1309], ["As", 0.3858, 0.375, 0.1309], ["As", 0.1142, 0.625, 0.1309], ["As", 0.3858, 0.875, 0.1309], ["As", 0.6142, 0.125, 0.1309], ["As", 0.8858, 0.375, 0.1309], ["As", 0.6142, 0.625, 0.1309], ["As", 0.8858, 0.875, 0.1309], ["Al", 0.9939, 0.0095, 0.0874], ["In", 0.2484, 0.2539, 0.0851], ["Al", 0.9922, 0.5045, 0.087], ["In", 0.2462, 0.7543, 0.0891], ["Al", 0.5029, 0.9949, 0.0876], ["In", 0.7489, 0.2545, 0.0833], ["Al", 0.4972, 0.4968, 0.0853], ["In", 0.7434, 0.7513, 0.0864], ["As", 0.1074, 0.3861, 0.0423], ["As", 0.3827, 0.1126, 0.0466], ["As", 0.1042, 0.8787, 0.048], ["As", 0.3751, 0.6264, 0.0457], ["As", 0.6014, 0.3668, 0.0371], ["As", 0.8973, 0.1365, 0.0381], ["As", 0.603, 0.8672, 0.04], ["As", 0.8738, 0.6228, 0.0427], ["Al", 0.0388, 0.2498, 0.9917], ["In", 0.257, 0.9723, 0.0039], ["Al", 0.9831, 0.766, 0.0039], ["In", 0.2047, 0.5497, 0.0018], ["Al", 0.5025, 0.2048, 0.9958], ["In", 0.7645, 0.9839, 0.0056], ["Al", 0.4497, 0.7632, 0.9969], ["In", 0.7268, 0.5117, 0.9963], ["O", 0.0338, 0.2165, 0.7276], ["O", 0.0513, 0.8348, 0.5104], ["Al", 0.9773, 0.9556, 0.6533], ["O", 0.3923, 0.2368, 0.9643], ["Al", 0.7781, 0.6362, 0.9205], ["Si", 0.3725, 0.9628, 0.7559], ["O", 0.6123, 0.0085, 0.714], ["O", 0.4446, 0.1198, 0.6889], ["Al", 0.7675, 0.9876, 0.7234], ["O", 0.9825, 0.1882, 0.8682], ["Si", 0.1568, 0.9118, 0.7199], ["O", 0.873, 0.1032, 0.5722], ["O", 0.7273, 0.517, 0.7995], ["Si", 0.4699, 0.7671, 0.6438], ["O", 0.4701, 0.8657, 0.7449], ["N", 0.5709, 0.7631, 0.6816], ["O", 0.4105, 0.4096, 0.6129], ["Al", 0.4111, 0.2013, 0.8036], ["Al", 0.1298, 0.9412, 0.803], ["Al", 0.1946, 0.5131, 0.9019], ["Si", 0.1193, 0.5251, 0.5045], ["Si", 0.2841, 0.442, 0.713], ["N", 0.4027, 0.56, 0.5539], ["O", 0.0752, 0.6758, 0.9774], ["O", 0.458, 0.6751, 0.9557], ["Al", 0.6369, 0.5072, 0.8383], ["Al", 0.1312, 0.5384, 0.5854], ["O", 0.316, 0.5748, 0.7123], ["Al", 0.248, 0.9213, 0.6447], ["O", 0.5234, 0.7658, 0.5416], ["O", 0.9693, 0.3078, 0.9517], ["O", 0.1582, 0.2217, 0.495], ["O", 0.2737, 0.5343, 0.9463], ["O", 0.5116, 0.9709, 0.9221], ["Si", 0.4667, 0.3026, 0.5876], ["Si", 0.8352, 0.3593, 0.6094], ["Si", 0.6218, 0.0438, 0.9333], ["Al", 0.0373, 0.6637, 0.9256], ["Si", 0.1188, 0.7688, 0.5445], ["O", 0.0035, 0.059, 0.5091], ["O", 0.5918, 0.0651, 0.474], ["Al", 0.204, 0.375, 0.8088], ["Al", 0.6829, 0.6525, 0.6722], ["Al", 0.2429, 0.6911, 0.6922], ["O", 0.0125, 0.0735, 0.6262], ["N", 0.3931, 0.3522, 0.704], ["Al", 0.3226, 0.6903, 0.9281], ["O", 0.57, 0.4689, 0.7354], ["O", 0.273, 0.2431, 0.8192], ["Si", 0.7952, 0.152, 0.8028], ["Si", 0.0709, 0.516, 0.6684], ["O", 0.8692, 0.8801, 0.6222], ["Si", 0.9073, 0.7989, 0.5838], ["Al", 0.4071, 0.243, 0.6638], ["O", 0.6629, 0.3631, 0.8689], ["O", 0.8004, 0.4197, 0.651], ["Al", 0.8601, 0.4038, 0.5165], ["O", 0.78, 0.3648, 0.7276], ["N", 0.2667, 0.0127, 0.6014], ["O", 0.6014, 0.6684, 0.4555], ["O", 0.4341, 0.8762, 0.4591], ["O", 0.2871, 0.048, 0.9399], ["O", 0.6934, 0.0517, 0.6218], ["Si", 0.5195, 0.1112, 0.7268], ["O", 0.7352, 0.2662, 0.6011], ["Al", 0.5468, 0.5946, 0.9258], ["Si", 0.1308, 0.0835, 0.4917], ["N", 0.7648, 0.5786, 0.7083], ["O", 0.2907, 0.9141, 0.7907], ["O", 0.651, 0.975, 0.5509], ["Si", 0.7372, 0.2346, 0.7208], ["N", 0.473, 0.6463, 0.6162], ["O", 0.0437, 0.5014, 0.9208], ["Al", 0.9777, 0.085, 0.7338], ["N", 0.5277, 0.2324, 0.6262], ["N", 0.6341, 0.5679, 0.5542], ["O", 0.354, 0.2261, 0.5726], ["O", 0.9047, 0.8765, 0.9816], ["Si", 0.672, 0.9851, 0.5014], ["Al", 0.3655, 0.5388, 0.5036], ["O", 0.1432, 0.4265, 0.5502], ["O", 0.3802, 0.6739, 0.4824], ["O", 0.2477, 0.4585, 0.487], ["O", 0.0333, 0.5094, 0.623], ["O", 0.2485, 0.5647, 0.6168], ["Al", 0.0758, 0.3528, 0.7228], ["N", 0.9881, 0.4658, 0.4905], ["N", 0.4428, 0.0837, 0.7682], ["O", 0.666, 0.1671, 0.8169], ["O", 0.242, 0.8276, 0.5546], ["O", 0.1126, 0.6413, 0.6789], ["O", 0.9054, 0.8936, 0.4524], ["N", 0.3155, 0.6667, 0.8214], ["O", 0.4993, 0.8739, 0.616], ["Si", 0.9597, 0.3014, 0.8422], ["Al", 0.7029, 0.5088, 0.7511], ["O", 0.0862, 0.016, 0.8423], ["Si", 0.2611, 0.1589, 0.6019], ["Si", 0.2742, 0.185, 0.9474], ["Si", 0.6839, 0.4437, 0.9087], ["O", 0.8975, 0.9981, 0.6971], ["Al", 0.5099, 0.7668, 0.4833], ["O", 0.717, 0.8506, 0.7358], ["Al", 0.115, 0.2892, 0.5398], ["Si", 0.9655, 0.0531, 0.86], ["O", 0.6595, 0.8551, 0.4861], ["O", 0.1349, 0.1951, 0.5815], ["O", 0.7155, 0.4305, 0.499], ["O", 0.9471, 0.2835, 0.6203], ["Al", 0.2312, 0.7532, 0.8596], ["Si", 0.6021, 0.4515, 0.5242], ["O", 0.7254, 0.1976, 0.6756], ["Si", 0.4956, 0.3595, 0.7387], ["O", 0.6529, 0.1377, 0.9005], ["O", 0.3262, 0.8275, 0.8919], ["Si", 0.3745, 0.5401, 0.6024], ["O", 0.4602, 0.2257, 0.854], ["N", 0.3358, 0.8401, 0.9725], ["N", 0.8012, 0.1281, 0.7501], ["O", 0.1218, 0.6111, 0.4601], ["O", 0.4527, 0.3252, 0.7811], ["Al", 0.3266, 0.295, 0.8674], ["O", 0.1747, 0.417, 0.6827], ["O", 0.4188, 0.9707, 0.543], ["N", 0.833, 0.4527, 0.5711], ["N", 0.9786, 0.458, 0.702], ["O", 0.2477, 0.2552, 0.9073], ["Al", 0.525, 0.9024, 0.5668], ["N", 0.0733, 0.9743, 0.754], ["N", 0.1167, 0.9035, 0.6721], ["O", 0.8379, 0.262, 0.4914], ["O", 0.6737, 0.6476, 0.9587], ["O", 0.5937, 0.236, 0.7327], ["Si", 0.7604, 0.5763, 0.5813], ["Al", 0.8672, 0.8811, 0.9297], ["Si", 0.9357, 0.4098, 0.9227], ["O", 0.8004, 0.0348, 0.5002], ["O", 0.417, 0.6054, 0.8908], ["O", 0.5751, 0.4438, 0.9381], ["O", 0.8601, 0.8893, 0.5507], ["Al", 0.7801, 0.9911, 0.5855], ["O", 0.1399, 0.7993, 0.8188], ["Al", 0.2524, 0.7558, 0.786], ["Si", 0.6635, 0.1836, 0.6304], ["Si", 0.3811, 0.5603, 0.8458], ["O", 0.2075, 0.7777, 0.7352], ["N", 0.1731, 0.6691, 0.8986], ["Si", 0.839, 0.4629, 0.6939], ["O", 0.062, 0.3572, 0.8177], ["N", 0.8978, 0.7292, 0.9176], ["O", 0.8622, 0.2707, 0.8096], ["O", 0.8676, 0.0497, 0.8233], ["O", 0.2869, 0.9713, 0.717], ["O", 0.6061, 0.1115, 0.9764], ["O", 0.7184, 0.6204, 0.6247], ["Si", 0.5151, 0.6435, 0.5659], ["O", 0.5029, 0.4765, 0.4876], ["N", 0.8078, 0.4685, 0.9363], ["Si", 0.2884, 0.9578, 0.5544], ["O", 0.5427, 0.3463, 0.5497], ["O", 0.0435, 0.7894, 0.5863], ["O", 0.2229, 0.0258, 0.5194], ["Si", 0.9855, 0.1733, 0.5946], ["O", 0.1216, 0.0478, 0.4464], ["O", 0.8468, 0.6831, 0.5712], ["O", 0.332, 0.7907, 0.6601], ["O", 0.9278, 0.9791, 0.8971], ["Si", 0.5875, 0.8583, 0.7192], ["Al", 0.6109, 0.2202, 0.8618], ["Al", 0.8853, 0.1509, 0.5211], ["N", 0.2772, 0.4476, 0.8554], ["O", 0.1671, 0.1885, 0.9784], ["Al", 0.929, 0.9208, 0.5036], ["O", 0.7322, 0.958, 0.9419], ["O", 0.2733, 0.2109, 0.6451], ["N", 0.668, 0.5772, 0.8857], ["N", 0.1318, 0.6282, 0.5403], ["O", 0.2034, 0.4026, 0.7541], ["Al", 0.3718, 0.9269, 0.9276], ["O", 0.4945, 0.509, 0.8267], ["O", 0.9133, 0.3873, 0.8756], ["O", 0.9723, 0.2559, 0.5471]]}, "definitions": "The barrier for holes is the channel's valence edge less the insulator's, and that for electrons is the insulator's conduction edge less the channel's. By our own rule, the glass's valence edge passes over one filled level for every 20 anions, which in oxides usually puts it 0.2 to 0.7 eV under the highest, and with nitrogen can put it further. Its conduction edge passes over up to as many empty levels that are spread over fewer than ten atoms.", "run_times": ["r²SCAN and HSE06 on the channel's crystal in our DFT code (8 atoms): 322 s on 16 vCPUs (Intel Xeon).", "melt, quench and vibrations of the glass with PET-MAD, 6 runs (124 atoms): 2,225 to 3,241 s each on 4 vCPUs (AMD EPYC).", "r²SCAN relaxation of the glass in our DFT code, 6 runs (124 atoms): 115 to 308 s each on 16 vCPUs (AMD EPYC, Intel Xeon).", "levels of the glass in our DFT code, once with HSE06 and twice with dielectric-dependent PBE0, 6 runs (124 atoms): 202 to 381 s each on 16 vCPUs (AMD EPYC, Intel Xeon).", "melt and quench of the insulator on the channel with PET-MAD, 10 runs (270 atoms): 601 to 1,486 s each on 16 vCPUs (AMD EPYC, Intel Xeon).", "r²SCAN relaxation of the stack in our DFT code, 10 runs (270 atoms): 194 to 520 s each on 16 vCPUs (AMD EPYC, Intel Xeon)."]}